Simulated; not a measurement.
{"material": "amorphous La₀.₈Dy₀.₂O₁.₅ on 4H-SiC", "family": "amorphous insulators on GaN and silicon carbide", "design": {"channel": "4H-SiC", "host": "La", "guest": "Dy", "share": 0.2, "nitrogen": 0}, "what": "one cell of amorphous La₀.₈Dy₀.₂O₁.₅", "formula": "Dy7La29O54", "method": "Quenched from the melt with the learned potential PET-MAD, which also gave the vibrations, and relaxed with its cell in r²SCAN (our DFT code). The gap with vibrations is from one snapshot, so its difference from the gap at rest is noisy. A gap is at Γ. It passes over one filled level for every 20 anions, and up to as many empty ones that are spread over fewer than ten atoms. The optical permittivity is from r²SCAN in VASP.", "check_against_measurements": {"summary": "Barriers for holes were compared with 18 photoemission values from three groups, mostly of simple oxides on GaN. A change of insulator within one group's values was 0.63 eV off, against 1.03 eV for predicting no change, but among the metal oxides alone it was hardly better than predicting no change. Barriers for electrons failed the same check (1.6 eV off, no better than no change), and oxynitrides, the interface's own dipole and the other properties are unchecked.", "properties": {"barrier for holes": {"bar": "missed, with an error in a change of 0.63 eV, where 0.5 was allowed and predicting no change gives 1.03", "least_change_taken_as_resolved": "0.65 eV"}}, "failed": {"barrier for electrons": "an error in a change of 1.63 eV, against a bar of 0.50 and 1.60 for predicting no change"}}, "known_limit": "Against 12 measured cases on GaN and SiC, ten of this method's conduction edges were within about 0.8 eV, as often high as low. MgO's was about 3 eV too low, and that of an oxide of Al and Ti 1.5 eV too high. So a change in the barrier for electrons between insulators was no better than predicting none. Where our DFT code holds a lanthanide's 4f shell in the core, it uses pslibrary's PAW files with an added f projector. That projector was set by agreement with VASP, so a repeat in VASP isn't wholly independent.", "caveats": ["The learned potential treated Dy as Y. DFT has Dy with its 4f shell in the core, so the edges leave out any 4f levels.", "By our own rule, a cell is partly crystallised if its cations' strongest Bragg peak is over half a perfect crystal's. Glassy ones have 0.15 to 0.4 of it, and some lie between.", "The hybrid's gaps of these glasses can miss those of real films by about 2 eV either way. Silica's is 9.9 eV against a measured 8.9 (Afanas'ev and Stesmans, 2000), and MgO's barriers on GaN are 2.3 eV for holes and 0.1 for electrons, against a measured 1.2 and 2.8 (Supardan and colleagues, 2019)."], "quench_ps": 13.8, "partly_crystallised": false, "density_g_cm3": 6.524, "optical_permittivity_zz": 4.218, "gap_ev": {"r2scan": 3.574, "hse06": 4.552, "dielectric_dependent_pbe0": 5.187, "dielectric_dependent_pbe0_with_vibrations": 5.015}, "cations": {"Dy": {"anions_around": 6.0, "median_bond_angstrom": 2.271}, "La": {"anions_around": 6.69, "median_bond_angstrom": 2.477}}, "largest_force_left_ev_angstrom": 0.028, "structure_from_learned_potential": {"lattice_angstrom": [[11.558, 0.0, 0.0], [0.0, 11.558, 0.0], [0.0, 0.0, 11.558]], "sites_fractional": [["La", 0.2103, 0.6272, 0.2579], ["La", 0.9636, 0.4705, 0.4302], ["La", 0.9315, 0.8525, 0.7757], ["O", 0.7133, 0.7481, 0.1397], ["O", 0.2729, 0.4962, 0.6986], ["O", 0.5481, 0.165, 0.6526], ["O", 0.455, 0.1866, 0.2373], ["O", 0.1272, 0.485, 0.9458], ["Dy", 0.6462, 0.9815, 0.7128], ["O", 0.8645, 0.9049, 0.9706], ["La", 0.8878, 0.6297, 0.1301], ["O", 0.4062, 0.5651, 0.3165], ["O", 0.3418, 0.6885, 0.5752], ["O", 0.0257, 0.4889, 0.6463], ["La", 0.1566, 0.3319, 0.6658], ["O", 0.5662, 0.7614, 0.3542], ["O", 0.3326, 0.5719, 0.0743], ["O", 0.9623, 0.0154, 0.4963], ["O", 0.4668, 0.3344, 0.9949], ["La", 0.1674, 0.1277, 0.8887], ["O", 0.7728, 0.3625, 0.803], ["O", 0.5176, 0.8682, 0.6283], ["La", 0.6572, 0.4604, 0.9522], ["La", 0.3583, 0.1002, 0.5838], ["La", 0.694, 0.8897, 0.2699], ["O", 0.7753, 0.196, 0.4887], ["O", 0.4538, 0.0151, 0.4111], ["La", 0.664, 0.3866, 0.6357], ["O", 0.3662, 0.0775, 0.015], ["Dy", 0.7075, 0.7946, 0.9495], ["O", 0.9507, 0.301, 0.2694], ["La", 0.9352, 0.1585, 0.6233], ["O", 0.8135, 0.5327, 0.2908], ["Dy", 0.149, 0.6353, 0.6411], ["O", 0.23, 0.3638, 0.2365], ["O", 0.6027, 0.5074, 0.1446], ["Dy", 0.4157, 0.9048, 0.9307], ["O", 0.7342, 0.8208, 0.7599], ["O", 0.5894, 0.369, 0.3534], ["La", 0.6391, 0.5696, 0.3859], ["O", 0.0112, 0.2695, 0.8087], ["La", 0.4906, 0.6847, 0.7182], ["O", 0.7036, 0.1108, 0.2566], ["O", 0.0157, 0.1499, 0.034], ["O", 0.3193, 0.8285, 0.0758], ["La", 0.9473, 0.4974, 0.8363], ["La", 0.7604, 0.3549, 0.2092], ["O", 0.3511, 0.0258, 0.7823], ["O", 0.0415, 0.5312, 0.2275], ["O", 0.312, 0.7702, 0.8144], ["La", 0.1011, 0.8928, 0.4296], ["La", 0.8519, 0.1945, 0.9132], ["O", 0.7965, 0.6254, 0.9313], ["La", 0.5817, 0.1768, 0.4084], ["O", 0.0736, 0.813, 0.6169], ["La", 0.4867, 0.6995, 0.1421], ["O", 0.5274, 0.7397, 0.9369], ["La", 0.57, 0.1182, 0.0931], ["O", 0.8258, 0.0571, 0.7544], ["O", 0.274, 0.8193, 0.3239], ["O", 0.151, 0.0637, 0.2998], ["O", 0.1449, 0.103, 0.6856], ["La", 0.3378, 0.9899, 0.2175], ["Dy", 0.4168, 0.8281, 0.4641], ["La", 0.468, 0.1894, 0.8478], ["O", 0.5423, 0.5406, 0.5644], ["La", 0.8974, 0.1176, 0.3382], ["O", 0.0453, 0.2851, 0.4905], ["La", 0.359, 0.496, 0.4993], ["Dy", 0.2142, 0.9032, 0.7175], ["O", 0.5368, 0.9241, 0.1437], ["O", 0.1551, 0.5741, 0.4523], ["La", 0.1844, 0.7032, 0.9645], ["O", 0.0437, 0.6799, 0.8121], ["O", 0.1087, 0.9274, 0.8842], ["O", 0.9013, 0.9263, 0.2605], ["O", 0.2645, 0.9363, 0.5375], ["O", 0.3006, 0.281, 0.5029], ["La", 0.0665, 0.3677, 0.1081], ["O", 0.5316, 0.4835, 0.7996], ["O", 0.8789, 0.4295, 0.0498], ["O", 0.5847, 0.0098, 0.8898], ["La", 0.4318, 0.3907, 0.1945], ["La", 0.009, 0.9431, 0.0906], ["Dy", 0.176, 0.2411, 0.3632], ["O", 0.7816, 0.4867, 0.5254], ["O", 0.7029, 0.2592, 0.0338], ["O", 0.293, 0.2748, 0.8169], ["O", 0.0642, 0.7484, 0.1176], ["La", 0.3377, 0.4612, 0.8929]]}, "structure_after_r2scan": {"lattice_angstrom": [[11.268, 0.034, 0.042], [0.034, 11.485, -0.272], [0.042, -0.272, 11.866]], "sites_fractional": [["La", 0.2057, 0.6257, 0.2591], ["La", 0.963, 0.4568, 0.4186], ["La", 0.9398, 0.8513, 0.7765], ["O", 0.7202, 0.7663, 0.1386], ["O", 0.2655, 0.4934, 0.6916], ["O", 0.5567, 0.1546, 0.67], ["O", 0.4094, 0.1901, 0.2558], ["O", 0.1287, 0.4798, 0.9495], ["Dy", 0.648, 0.9748, 0.7178], ["O", 0.8652, 0.9414, 0.9686], ["La", 0.8776, 0.6261, 0.1295], ["O", 0.4047, 0.5741, 0.325], ["O", 0.3254, 0.7021, 0.591], ["O", 0.0162, 0.4655, 0.6448], ["La", 0.162, 0.3191, 0.6536], ["O", 0.5726, 0.7635, 0.3479], ["O", 0.3304, 0.5749, 0.0825], ["O", 0.9464, 0.0201, 0.5033], ["O", 0.4574, 0.3476, 0.9944], ["La", 0.1754, 0.1182, 0.8733], ["O", 0.7722, 0.3559, 0.7939], ["O", 0.5169, 0.8655, 0.6264], ["La", 0.6596, 0.4611, 0.9465], ["La", 0.3645, 0.0965, 0.6034], ["La", 0.6872, 0.908, 0.2749], ["O", 0.7681, 0.2257, 0.502], ["O", 0.4729, 0.0034, 0.4045], ["La", 0.6749, 0.3908, 0.6303], ["O", 0.3653, 0.0869, 0.0075], ["Dy", 0.7144, 0.8078, 0.9544], ["O", 0.9371, 0.3023, 0.2582], ["La", 0.9245, 0.1702, 0.6315], ["O", 0.8082, 0.5261, 0.2886], ["Dy", 0.1292, 0.6217, 0.6374], ["O", 0.2253, 0.3777, 0.2478], ["O", 0.6041, 0.5183, 0.1361], ["Dy", 0.4163, 0.9054, 0.9392], ["O", 0.7273, 0.8096, 0.7657], ["O", 0.5815, 0.3735, 0.3349], ["La", 0.6409, 0.5732, 0.3893], ["O", 0.0117, 0.2592, 0.8113], ["La", 0.5091, 0.6861, 0.7248], ["O", 0.6909, 0.1327, 0.2626], ["O", 0.0278, 0.1489, 0.0313], ["O", 0.3067, 0.8377, 0.0773], ["La", 0.9521, 0.482, 0.8397], ["La", 0.7495, 0.3501, 0.1978], ["O", 0.3547, 0.01, 0.7834], ["O", 0.0359, 0.5327, 0.2218], ["O", 0.3311, 0.754, 0.8291], ["La", 0.0976, 0.9012, 0.4456], ["La", 0.8535, 0.1706, 0.9208], ["O", 0.7993, 0.6269, 0.9364], ["La", 0.5615, 0.191, 0.4109], ["O", 0.0724, 0.8104, 0.6201], ["La", 0.4958, 0.7016, 0.1398], ["O", 0.5357, 0.7414, 0.9486], ["La", 0.5472, 0.1262, 0.1051], ["O", 0.8325, 0.0479, 0.7485], ["O", 0.2694, 0.8167, 0.3307], ["O", 0.1464, 0.0601, 0.3007], ["O", 0.1534, 0.1111, 0.6719], ["La", 0.3309, 0.9757, 0.2288], ["Dy", 0.4207, 0.8211, 0.4646], ["La", 0.4863, 0.1906, 0.8573], ["O", 0.5395, 0.5476, 0.5649], ["La", 0.904, 0.1334, 0.3518], ["O", 0.0615, 0.2699, 0.4685], ["La", 0.3542, 0.5027, 0.5011], ["Dy", 0.2441, 0.8647, 0.7084], ["O", 0.5325, 0.9322, 0.1384], ["O", 0.1444, 0.5702, 0.4515], ["La", 0.1808, 0.7038, 0.9649], ["O", 0.0444, 0.67, 0.8067], ["O", 0.1219, 0.9148, 0.8666], ["O", 0.8956, 0.9468, 0.2614], ["O", 0.2724, 0.9354, 0.5382], ["O", 0.3323, 0.2782, 0.502], ["La", 0.0665, 0.361, 0.108], ["O", 0.5345, 0.4894, 0.798], ["O", 0.8753, 0.4159, 0.0411], ["O", 0.5909, 0.0023, 0.8942], ["La", 0.4247, 0.4056, 0.189], ["La", 0.0104, 0.9515, 0.1008], ["Dy", 0.2184, 0.2339, 0.3548], ["O", 0.7846, 0.5001, 0.5215], ["O", 0.6847, 0.2459, 0.0174], ["O", 0.3087, 0.2696, 0.8013], ["O", 0.0477, 0.7514, 0.1071], ["La", 0.3358, 0.4624, 0.8833]]}, "run_times": ["r²SCAN and HSE06 on the channel's crystal in our DFT code (8 atoms): 8 s on 16 vCPUs (Intel Xeon).", "melt, quench and vibrations of the glass with PET-MAD, 6 runs (90 atoms): 1,246 to 1,771 s each on 4 vCPUs (AMD EPYC).", "r²SCAN relaxation of the glass in our DFT code, 6 runs (90 atoms): 284 to 1,079 s each on 16 vCPUs (Intel Xeon).", "levels of the glass in our DFT code, once with HSE06 and twice with dielectric-dependent PBE0, 6 runs (90 atoms): 351 to 621 s each on 16 vCPUs (Intel Xeon).", "melt and quench of the insulator on the channel with PET-MAD, 10 runs (265 atoms): 593 to 5,757 s each on 16 vCPUs (AMD EPYC, Intel Xeon).", "r²SCAN relaxation of the stack in our DFT code, 10 runs (361 atoms): 213 to 1,081 s each on 16 vCPUs (Intel Xeon)."]}